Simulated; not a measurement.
{"material": "amorphous Hf₈₁Al₁₉ oxide", "family": "optical oxide films and glasses", "design": {"base": "Hf", "second": "Al", "second_percent": 19, "third": null, "third_percent": 0, "fourth": null, "fourth_percent": 0}, "nominal_atomic_percent": {"Al": 6.54, "Hf": 27.88, "O": 65.58}, "method": "One cell of this glass, which learned potentials quenched from the melt and DFT then relaxed. One cell's values scatter about the glass's. Springs kept the hot anions from pairing. So fast a quench leaves more disorder than a real glass has, and the composition may really crystallise or unmix. VASP then calculated the cells in r²SCAN+rVV10 at one k-point, without spin. A cell counts as relaxed if no force is over 0.15 eV/Å. A learned potential proposes how the ions follow a strain or a field, and directions in which it slides are pinned. That can leave one cell's modulus a fifth too high. The moduli are Voigt's averages, an upper bound. Neighbours are counted within 1.32 times the cation's usual distance to its three nearest anions, and their means are over the cations. The mean bond length averages each kind of bond's median. The formation energy is from the elements' crystals and molecules, whose runs had their own cutoff and k-meshes, with no correction. The electrons' responses are plain r²SCAN's. The spectrum is of independent electrons on a finer mesh, with the empty bands raised by HSE06's shift. Tauc's line is fitted where α is 30,000 to 200,000 per cm, and no gap is given where it ends well below the cells' lowest transitions. The index is at 633 nm, from ε∞ in a finite field, with that spectrum's dispersion.", "check_against_measurements": {"summary": "Against measurements on dense films and bulk glasses of oxides and oxynitrides, this method's mean error, and its root-mean-square error in a change, were: density 1% low and 5% (45 cases); Young's modulus 18% low and 21% (29 cases); index 1% high and 3% (34 cases); dielectric constant κ 3% low and 37% (76 cases); Tauc gap 13% low and 23% (31 cases, and 1 with no value). Over amorphous materials of all sorts, they were 1% high and 2% for 50 bond lengths, and 1% high and 13% for 53 coordination numbers. No formation energy or thermal conductivity was compared.", "properties": {"density": {"bar": "met", "least_change_taken_as_resolved": "12%"}, "Young's modulus": {"bar": "missed, with an error in a change of 21% (23% among films), against a bar of 11% and 64% for predicting no change", "least_change_taken_as_resolved": "26%"}, "refractive index": {"bar": "missed, with an error in a change of 4.1% among films, against a bar of 3.5% and 19% for predicting no change", "least_change_taken_as_resolved": "7%"}, "dielectric constant κ": {"bar": "missed, with an error in a change of 37% (45% among films), against a bar of 15% and 90% for predicting no change", "least_change_taken_as_resolved": "57%"}, "Tauc gap": {"bar": "missed, with an error in a change of 23%, against a bar of 9% and 39% for predicting no change", "least_change_taken_as_resolved": "26%"}, "mean bond length": {"bar": "missed, with an error in a change of 2.7% among films, against a bar of 2% and 22% for predicting no change", "least_change_taken_as_resolved": "4%"}, "mean coordination number": {"bar": "missed, with an error in a change of 13% (15% among films), against a bar of 10% and 69% for predicting no change", "least_change_taken_as_resolved": "17%"}}}, "atoms_in_the_cell": {"Al": 6, "Hf": 27, "O": 63}, "density_g_per_cm3": 8.565, "youngs_modulus_gpa": 154.804, "mean_coordination": 6.091, "mean_bond_length_angstrom": 2.078, "formation_energy_ev_per_atom": -3.635, "static_dielectric_constant": 15.523, "refractive_index": 2.03, "tauc_gap_ev": 5.5, "bulk_modulus_gpa": 134.851, "shear_modulus_gpa": 59.145, "electronic_dielectric_constant": 4.01, "hse06_gap_between_levels_at_gamma_ev": 5.329, "failures": [], "structure_from_the_learned_potential": {"cubic_cell_side_angstrom": 10.539, "positions_angstrom": {"Al": [[2.074, 2.518, 1.174], [3.781, 4.238, 5.475], [9.667, 6.695, 5.534], [5.028, 6.6, 0.736], [4.184, 8.656, 3.205], [2.485, 0.491, 6.926]], "Hf": [[3.859, 10.514, 0.604], [9.307, 9.752, 6.318], [4.731, 5.802, 8.398], [7.938, 3.99, 7.149], [0.813, 0.679, 3.636], [1.118, 8.55, 1.407], [1.052, 5.592, 0.565], [3.418, 5.438, 2.885], [3.098, 2.938, 8.446], [6.284, 3.695, 3.722], [7.841, 5.437, 10.013], [2.753, 8.251, 9.125], [8.846, 2.083, 4.426], [7.158, 0.744, 9.372], [3.897, 1.476, 3.906], [8.843, 5.83, 2.785], [5.284, 3.122, 0.571], [0.195, 0.517, 9.663], [6.692, 10.244, 3.556], [0.386, 4.424, 7.838], [9.136, 2.656, 1.27], [6.772, 6.994, 5.158], [2.081, 7.584, 5.951], [0.977, 4.176, 4.96], [5.948, 1.259, 6.436], [8.512, 8.351, 0.714], [6.93, 8.21, 8.325]], "O": [[1.623, 4.34, 9.406], [2.404, 1.263, 2.388], [3.291, 1.987, 10.527], [7.004, 1.711, 3.318], [3.034, 9.073, 1.791], [4.018, 1.384, 7.428], [1.539, 1.367, 8.253], [4.804, 2.746, 2.514], [6.077, 6.781, 9.835], [2.335, 0.806, 5.136], [5.005, 4.964, 1.475], [7.059, 5.571, 3.711], [5.731, 7.07, 7.08], [6.696, 4.916, 8.409], [7.604, 6.487, 1.244], [2.258, 4.207, 1.561], [4.831, 10.406, 2.571], [10.192, 0.695, 5.286], [2.493, 5.726, 4.948], [8.436, 3.703, 3.019], [8.534, 7.211, 9.299], [7.933, 8.295, 6.577], [8.241, 5.743, 6.21], [4.392, 9.229, 9.764], [3.676, 6.584, 10.078], [5.064, 0.224, 5.001], [0.576, 9.407, 3.071], [0.089, 8.265, 5.832], [0.462, 5.968, 6.665], [10.106, 9.544, 0.366], [9.468, 1.171, 2.646], [4.472, 3.996, 9.537], [1.186, 7.331, 10.05], [3.078, 6.893, 7.605], [1.929, 9.969, 10.265], [7.063, 2.211, 7.935], [9.549, 10.394, 8.134], [7.279, 3.529, 0.462], [6.4, 10.214, 7.746], [5.84, 8.441, 4.161], [10.345, 5.612, 4.18], [9.778, 4.667, 0.956], [2.782, 3.493, 4.131], [7.682, 9.363, 2.154], [1.936, 6.608, 2.076], [8.847, 1.393, 10.219], [9.181, 4.33, 8.804], [3.088, 8.404, 4.552], [10.059, 7.149, 1.557], [2.293, 9.312, 7.326], [0.504, 2.115, 0.515], [8.577, 7.413, 4.232], [9.821, 3.449, 6.28], [5.69, 1.122, 0.101], [7.318, 9.383, 9.971], [1.886, 3.539, 6.76], [4.543, 7.15, 2.329], [7.274, 3.048, 5.462], [4.896, 2.733, 5.197], [4.88, 5.157, 4.426], [4.177, 4.298, 7.174], [7.733, 0.33, 5.358], [0.266, 2.768, 3.813]]}}, "structure_relaxed_by_dft": {"cubic_cell_side_angstrom": 10.51, "positions_angstrom": {"Al": [[2.08, 2.508, 1.183], [3.754, 4.22, 5.474], [9.621, 6.684, 5.518], [5.034, 6.584, 0.746], [4.188, 8.641, 3.196], [2.454, 0.508, 6.909]], "Hf": [[3.871, 10.486, 0.587], [9.274, 9.731, 6.314], [4.704, 5.791, 8.389], [7.903, 3.974, 7.132], [0.795, 0.674, 3.628], [1.127, 8.525, 1.423], [1.059, 5.581, 0.557], [3.411, 5.425, 2.884], [3.098, 2.937, 8.431], [6.261, 3.688, 3.704], [7.83, 5.41, 9.987], [2.742, 8.244, 9.102], [8.826, 2.093, 4.44], [7.162, 0.73, 9.338], [3.884, 1.465, 3.889], [8.814, 5.823, 2.778], [5.273, 3.107, 0.571], [0.189, 0.527, 9.658], [6.696, 10.222, 3.541], [0.388, 4.374, 7.792], [9.118, 2.648, 1.298], [6.716, 6.952, 5.132], [2.065, 7.572, 5.931], [0.977, 4.168, 4.922], [5.919, 1.25, 6.422], [8.501, 8.321, 0.691], [6.9, 8.186, 8.293]], "O": [[1.624, 4.323, 9.36], [2.395, 1.24, 2.382], [3.295, 1.989, 10.502], [6.976, 1.719, 3.296], [3.045, 9.044, 1.778], [3.998, 1.366, 7.416], [1.509, 1.393, 8.232], [4.777, 2.746, 2.507], [6.061, 6.759, 9.8], [2.328, 0.82, 5.126], [5.011, 4.947, 1.478], [7.021, 5.565, 3.661], [5.707, 7.03, 7.05], [6.674, 4.897, 8.389], [7.576, 6.476, 1.228], [2.27, 4.197, 1.545], [4.834, 10.386, 2.553], [10.181, 0.7, 5.299], [2.487, 5.72, 4.93], [8.415, 3.696, 3.032], [8.52, 7.181, 9.259], [7.908, 8.268, 6.548], [8.202, 5.717, 6.178], [4.409, 9.19, 9.722], [3.66, 6.569, 10.073], [5.061, 0.217, 4.977], [0.563, 9.362, 3.085], [0.076, 8.239, 5.826], [0.457, 5.925, 6.627], [10.096, 9.529, 0.378], [9.42, 1.139, 2.672], [4.468, 3.993, 9.52], [1.181, 7.321, 10.027], [3.068, 6.882, 7.581], [1.946, 9.957, 10.231], [7.04, 2.204, 7.912], [9.477, 10.384, 8.139], [7.264, 3.52, 0.477], [6.384, 10.181, 7.713], [5.825, 8.429, 4.148], [10.308, 5.601, 4.17], [9.75, 4.65, 0.951], [2.782, 3.506, 4.089], [7.656, 9.319, 2.132], [1.936, 6.594, 2.078], [8.827, 1.4, 10.215], [9.162, 4.304, 8.768], [3.082, 8.391, 4.537], [10.041, 7.119, 1.548], [2.258, 9.3, 7.308], [0.509, 2.105, 0.539], [8.539, 7.393, 4.214], [9.788, 3.413, 6.236], [5.688, 1.112, 0.093], [7.3, 9.348, 9.938], [1.904, 3.517, 6.704], [4.545, 7.128, 2.334], [7.232, 3.044, 5.449], [4.856, 2.722, 5.194], [4.884, 5.161, 4.467], [4.161, 4.284, 7.169], [7.723, 0.334, 5.337], [0.267, 2.764, 3.754]]}}, "run_times": ["melt and quench on the learned potential PET-MAD-S 1.6, 6 runs (96 to 104 atoms): 3,238 to 9,272 s each on 4 vCPUs (AMD EPYC, Intel Xeon).", "r²SCAN+rVV10 relaxation in VASP, 6 runs (96 to 104 atoms): 256 to 427 s each on 16 vCPUs (AMD EPYC, Intel Xeon).", "r²SCAN response to a field in VASP, 4 runs (96 to 104 atoms): 739 to 1,444 s each on 16 vCPUs (AMD EPYC, Intel Xeon).", "r²SCAN+rVV10 force constants in VASP, 4 runs (96 to 104 atoms): 453 to 1,129 s each on 16 vCPUs (AMD EPYC, Intel Xeon).", "r²SCAN+rVV10 elastic constants in VASP, 6 runs (96 to 104 atoms): 698 to 1,282 s each on 16 vCPUs (AMD EPYC, Intel Xeon).", "HSE06 levels in VASP, 4 runs (96 to 104 atoms): 159 to 341 s each on 16 vCPUs (AMD EPYC, Intel Xeon).", "r²SCAN optical spectrum in VASP, 4 runs (96 to 104 atoms): 460 to 995 s each on 16 vCPUs (AMD EPYC, Intel Xeon)."]}